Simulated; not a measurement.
{"formula": "Sr3Cu4Zn4", "space_group": "Immm", "property": "relaxed structure and formation energy", "method": {"name": "r²SCAN", "program": "dft", "known_error": "On alloys and other crystals with few anions or none in our tests, it missed measured formation enthalpies by 0.05 eV per atom and volumes by 1.5% on average. Its competing phases and elements may have used any of our builds. Put on one zero, their energies agreed within 0.13 meV per atom in nine of ten, but about one magnetic run in fifty ended in another state."}, "notes": ["A learned potential took the relaxation's first steps, and DFT finished it. No distortion of lower symmetry was looked for, except any that an order of spins or orbitals brings, so the crystal may be unstable against one.", "The hull is built from a list of measured and predicted phases of these elements, in the same method. Most of those were relaxed by a learned potential and then loosely by DFT, which in a few left the potential's cell as it was.", "In our tests the cohesive energies of 22 transition metals missed by 0.4 eV per atom on average, and a compound carries its elements' errors in proportion.", "The states at the Fermi level are averaged over about 0.1 eV.", "A label such as Sr1 counts that element's sites, in the structure's order.", "The formation energy is relative to fcc Sr (ferromagnetic in r²SCAN, unlike the real metal; the moments lower that metal by about 8 meV per Sr atom), fcc Cu and hcp Zn.", "Our list of phases has no other structure of this formula, so none was compared."], "values": {"formation_energy_eV_per_atom": -0.14, "energy_above_hull_meV_per_atom": 44, "cohesive_energy_eV_per_atom": 2.58, "band_gap_eV": 0.0, "states_at_fermi_level_per_eV_per_atom": 0.52, "unenhanced_sommerfeld_coefficient_mJ_per_K2_per_mol_of_atoms": 1.22, "density_g_per_cm3": 5.51, "volume_Å3_per_atom": 21.33, "magnetic_order": "none", "dimensions_of_bonding": 3, "is_polar": false, "nearest_neighbours_Å": {"Cu–Cu": 2.46, "Cu–Zn": 2.49, "Sr–Zn": 3.3, "Sr–Cu": 3.31}, "neighbours": {"Sr1": "8 Cu at 3.31 Å and 4 Zn at 3.32 Å", "Sr2": "8 Zn (6 at 3.30 and 2 at 3.32 Å) and 6 Cu (2 at 3.31 and 4 at 3.32 Å)", "Cu1": "1 Cu at 2.46 Å, 2 Zn at 2.51 Å and 6 Sr at 3.31 Å", "Cu2": "5 Zn (2 at 2.49 and 3 at 2.50 Å) and 4 Sr at 3.32 Å", "Zn1": "4 Cu (2 at 2.49 and 2 at 2.50 Å), 4 Zn at 3.07 Å and 4 Sr (2 at 3.30 and 2 at 3.32 Å)", "Zn2": "3 Cu (1 at 2.50 and 2 at 2.51 Å) and 6 Sr (4 at 3.30 and 2 at 3.32 Å)"}, "lowest_mixture_of_other_formulas": [{"formula": "SrCu2Zn", "space_group": "R-3m", "share_of_atoms": 0.727, "formation_energy_eV_per_atom": -0.161, "structure_is_from": "OQMD"}, {"formula": "SrZn2", "space_group": "Imma", "share_of_atoms": 0.273, "formation_energy_eV_per_atom": -0.246, "structure_is_from": "the Materials Project"}], "energy_above_that_mixture_meV_per_atom": 44}, "structure": {"cell": {"a": 4.349, "b": 4.33, "c": 24.922}, "sites": [["Sr", "2a", 0, 0, 0], ["Sr", "4j", 0.5, 0, 0.3503], ["Cu", "4i", 0, 0, 0.4505], ["Cu", "4j", 0.5, 0, 0.2008], ["Zn", "4i", 0, 0, 0.2494], ["Zn", "4j", 0.5, 0, 0.1005]], "relaxed_in": "r²SCAN", "before_relaxation": {"source": "a calculated one from the Alexandria database", "space_group": "Immm", "cell": {"a": 4.307, "b": 4.369, "c": 25.657}, "sites": [["Sr", "2a", 0, 0, 0], ["Sr", "4j", 0.5, 0, 0.3508], ["Cu", "4i", 0, 0, 0.4511], ["Cu", "4j", 0.5, 0, 0.1979], ["Zn", "4i", 0, 0, 0.2496], ["Zn", "4j", 0.5, 0, 0.0994]]}}, "notes_on_the_results": {"notes": ["The relaxed crystal is itself among the listed phases, one from Alexandria.", "No lower state came from starting with parallel spins."]}, "run_times": {"relaxation_and_ground_state": ["The learned potential PET-MAD, first guess at the structure, which DFT may not use (11 atoms): 11 s on 4 vCPUs (Intel Xeon).", "r²SCAN single point, 5 runs (11 atoms): from 14 s (128 k-points, light settings) to 37 s (400 k-points) on 4 vCPUs (AMD EPYC), summing to 1.9 min.", "r²SCAN relaxation, 2 runs (11 atoms): 13 s (400 k-points, 4 steps) and 15 s (200 k-points, 6 steps) on 16 vCPUs (AMD EPYC).", "r²SCAN single point with band energies (11 atoms, 200 k-points, bands at 171 k-points): 18 s on 16 vCPUs (AMD EPYC).", "Together these used 21 vCPU-minutes."]}}